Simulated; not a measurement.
{"formula": "CuNbF6", "space_group": "P-31c", "property": "band gap", "method": {"name": "HSE06, without phonons or spin–orbit coupling, but for the values that name the coupling", "program": "dft", "known_error": "In our tests on nine compounds of Cu with an early transition metal, HSE06 was usually too wide, by 0.3 eV on average, and in two such oxides of Ag it was within 0.25."}, "notes": ["Coordinates of k are in the reciprocal axes of the conventional cell."], "values": {"band_gap_eV": 1.95, "gap_type": "direct", "valence_top_at": "M", "conduction_bottom_at": "M", "least_direct_gap_eV": 1.95, "band_gap_with_spin_orbit_eV": 1.92}, "structure": {"cell": {"a": 5.087, "c": 9.7}, "sites": [["Cu", "2c", "1/3", "2/3", 0.25], ["Nb", "2b", 0, 0, 0], ["F", "12i", 0.0195, 0.3159, 0.1159]], "relaxed_in": "r²SCAN", "starting_structure": "a calculated one from the Alexandria database"}, "ground_state": {"method": "r²SCAN", "program": "dft", "energy_above_hull_meV_per_atom": 28, "band_gap_eV": 0.89, "magnetic_order": "none"}, "notes_on_the_results": {"notes": ["The valence bands are as high at a point near k = (0.67, −0.33, 0.33), to within 0.01 eV.", "The gap with spin–orbit coupling is HSE06's, less the 0.03 eV that the coupling takes from the gap in r²SCAN on this structure."]}, "run_times": {"this_property": ["HSE06 single point with band energies (16 atoms, 75 k-points, bands at 4 k-points): 34 s on 16 vCPUs (AMD EPYC).", "r²SCAN+SOC single point with band energies (16 atoms, 75 k-points, with a search for the band edges over many further k-points): 13 s on 16 vCPUs (AMD EPYC).", "Together these used 13 vCPU-minutes.", "Of these, the runs added for a study of the band edges with spin–orbit coupling (methods run: r²SCAN+SOC) used 3.5 vCPU-minutes.", "A calculation may also rest on runs that weren't added for it."]}}